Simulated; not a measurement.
{"material": "amorphous SiO₂/largely crystalline HfO₂ with an oxide layer of 50% Hg and 50% Yb", "family": "dipole layers between amorphous silica and largely crystalline hafnia", "design": {"dopant": "Yb", "codopant": "Hg", "share": 50}, "added_cations_1e14_per_cm2": {"Hg": 3.63, "Yb": 3.63}, "method": "Learned potentials made this structure. NEP89 quenched the two films, and PET-MAD relaxed them, and then, with every mass set to 25 u, melted the middle of the stack at 5000 K, held it at 3200 K for 4.5 ps, cooled it to 1400 K in 9 ps and then to 100 K, and relaxed it. r²SCAN in VASP at 420 eV (PAW, Γ point, dipole correction) then relaxed it for up to 12 steps, towards 0.12 eV/Å. Atoms tagged 0 stayed where the potentials put them, and those tagged 2 moved as one body. A threshold shift is the vacuum step of a blank, which is the same stack with a layer of HfO₂, less this stack's. The learned potential is poor for open 4f shells, so it melted Lu in place of Yb, and only the DFT relaxation tells the two apart. There Yb is trivalent, with its 4f electrons held in the core, so their levels are left out of the gap. Our DFT code has no PAW file of Eu, Gd or Yb with 4f in the core, so VASP calculated these cells. The undoped ones are our DFT code's.", "check_against_measurements": "This method missed its check: for six elements, differences between mean shifts were 0.32 V off, where 0.25 was allowed and predicting no change gives 0.44. That supports a large change's direction, and not its size. The other quantities are unchecked. No measured shift was compared for Hg. No measured shift was compared for Yb.", "limits": "There is no silicon channel, gate metal or fixed charge, and the layer was put at the interface by hand. The potentials have no explicit long-range electrostatics. PET-MAD's energies favour large dipoles more than r²SCAN's do, so it probably exaggerates differences between layers. The slab's free faces can set its gap. The melt's height is fixed by an assumed volume for each oxide, which the added thickness mostly repeats.", "note": "This is one small glass. Its step scatters from glass to glass by 0.6 to 1.2 V, depending on the layer, so only the mean of many is a prediction. A state's shares are of its weight inside VASP's PAW spheres, and another division would give other shares.", "zero_of_the_shifts": "The blank only adds HfO₂ to HfO₂, which should shift nothing, yet its vacuum step lies 0.26 ± 0.05 V from that of the stack with no layer, for an unknown cause. So the zero of these shifts is unsure by about that much, and those from the blank were mostly more negative than the measured ones.", "r2SCAN": {"vacuum_step_hafnia_less_silica_eV": -0.515, "slab_gap_eV": 2.366, "highest_filled_state_shares": {"O": 0.95, "Si": 0.0, "Hf": 0.05, "Hg": 0.0, "Yb": 0.0}, "lowest_empty_state_shares": {"O": 0.42, "Si": 0.03, "Hf": 0.09, "Hg": 0.44, "Yb": 0.02}, "threshold_shift_V": -0.436, "largest_force_left_eV_per_angstrom": 0.766, "dopants": {"Hg": {"effective_coordination_number": 2.08, "oxygen_bond_angstrom": 2.038, "share_of_its_oxygens_on_Si": 0.62, "share_of_its_oxygens_on_Hf": 0.38}, "Yb": {"effective_coordination_number": 5.48, "oxygen_bond_angstrom": 2.217, "share_of_its_oxygens_on_Si": 0.26, "share_of_its_oxygens_on_Hf": 0.74}}, "Si_O_Si_bridges": 44, "oxygens_on_one_Si": 8, "O_O_bonds": 0}, "structure_from_the_learned_potentials": {"cell_angstrom": [10.5, 10.5, 29.0], "elements": "O O O O Si O O Si O O O Si O O Si O O Si O O O O O O O O O O Si O Si O Si O O Si O Si O O O O Si O Si O O Si O O Si Si Si O O Si O O O O O Si Si O Si Si O Si Si Si O O O O O O O O O O Hf Hf Hf Hf Hf O Hf O O Hf Hf O O O O O O O O Hf O O O Hf Hf O Hf O O Hf Hf O Hf O O Hf O O O O O O Hf O O Hf Hf Hf O O Hf Hf Hf O Hf O O O O O O O O O O Hg Yb O O O Hg Yb Yb Hg O O O O O O Hg Yb", "tags": "010000101011000010001100101101100111011101101010101010001111111000110110212121212221211122121222221122121221111222212111122112112111222211111221111111111111111111", "positions_angstrom": [[1.927, 1.31, 7.734], [0.182, 9.42, 12.061], [3.949, 4.829, 5.963], [0.362, 1.265, 5.613], [1.901, 1.433, 6.101], [4.692, 8.739, 5.479], [6.303, 6.75, 12.042], [2.369, 4.428, 6.093], [1.997, 10.193, 14.106], [0.579, 6.617, 7.537], [10.12, 7.766, 15.039], [5.024, 6.962, 13.025], [9.398, 4.539, 7.314], [5.057, 4.369, 8.164], [8.849, 8.543, 6.159], [2.846, 0.21, 5.587], [2.814, 2.074, 14.78], [0.757, 1.27, 8.85], [10.086, 7.746, 5.437], [2.122, 8.178, 5.958], [9.165, 1.361, 11.405], [8.789, 5.826, 11.616], [7.41, 8.107, 5.526], [7.438, 3.297, 8.539], [5.321, 2.576, 10.183], [5.612, 6.641, 6.772], [4.759, 8.415, 10.038], [4.07, 0.226, 11.294], [5.364, 5.053, 6.733], [10.367, 3.814, 11.857], [2.234, 5.318, 12.69], [6.166, 9.104, 7.597], [8.04, 3.655, 7.062], [2.4, 4.002, 11.703], [0.004, 5.167, 9.626], [8.817, 8.286, 9.362], [9.86, 1.13, 8.046], [1.661, 1.333, 13.944], [1.709, 5.055, 14.182], [1.019, 2.49, 9.878], [2.357, 2.89, 5.539], [10.34, 8.036, 9.896], [7.329, 6.146, 10.958], [6.804, 4.389, 6.252], [1.172, 2.926, 11.433], [1.598, 4.3, 7.548], [8.278, 9.622, 10.118], [5.981, 8.136, 6.289], [8.258, 9.81, 12.912], [1.528, 5.65, 5.338], [5.336, 0.978, 10.518], [9.491, 1.085, 6.459], [6.068, 3.744, 9.318], [8.904, 10.156, 6.007], [3.611, 9.394, 7.785], [0.962, 7.053, 6.02], [3.734, 6.007, 12.702], [2.359, 8.625, 10.918], [7.721, 7.132, 9.736], [0.954, 10.392, 9.657], [6.55, 4.852, 10.385], [8.181, 0.144, 11.42], [3.851, 9.09, 11.258], [8.875, 8.168, 7.733], [4.966, 9.235, 8.676], [0.256, 5.11, 8.052], [4.45, 8.485, 12.659], [10.271, 5.314, 11.222], [3.306, 9.262, 6.185], [0.818, 9.131, 10.659], [5.347, 0.268, 9.091], [8.444, 2.309, 6.239], [2.378, 6.557, 23.6], [5.782, 0.122, 19.996], [2.374, 1.307, 23.603], [9.323, 7.882, 19.062], [5.876, 8.997, 23.658], [7.419, 10.404, 18.013], [4.123, 1.347, 21.648], [0.999, 0.422, 17.791], [9.377, 5.186, 22.128], [4.126, 2.6, 23.232], [0.627, 7.849, 23.23], [9.428, 4.386, 17.865], [7.625, 7.85, 23.23], [3.932, 8.138, 17.802], [0.547, 6.849, 19.411], [6.596, 0.622, 11.455], [7.625, 1.35, 21.648], [0.626, 2.599, 23.231], [4.173, 1.486, 19.469], [2.377, 8.997, 23.662], [7.181, 7.824, 17.04], [0.628, 4.071, 21.842], [0.622, 1.348, 21.646], [2.376, 3.748, 23.66], [9.375, 6.554, 23.6], [7.623, 6.599, 21.646], [9.159, 6.176, 16.749], [9.401, 8.27, 16.923], [5.874, 6.556, 23.6], [9.376, 3.745, 23.654], [9.244, 10.069, 16.021], [2.378, 10.436, 22.133], [7.602, 1.224, 19.42], [5.876, 1.307, 23.603], [5.876, 5.186, 22.129], [8.525, 2.495, 18.158], [9.436, 5.352, 19.901], [5.769, 9.307, 17.978], [0.777, 1.389, 19.555], [7.626, 9.322, 21.842], [5.876, 10.436, 22.133], [9.377, 8.994, 23.654], [5.877, 3.748, 23.657], [2.3, 4.108, 18.565], [4.124, 6.597, 21.643], [5.68, 4.459, 16.131], [9.453, 0.505, 20.014], [2.384, 0.095, 19.992], [5.704, 5.37, 19.961], [4.126, 4.07, 21.843], [4.126, 7.848, 23.23], [0.823, 5.441, 17.986], [8.098, 5.44, 14.421], [7.626, 2.6, 23.231], [2.366, 9.349, 18.292], [4.068, 6.864, 19.486], [4.126, 9.32, 21.844], [2.292, 7.954, 19.787], [5.541, 4.197, 18.247], [6.984, 6.056, 15.832], [9.378, 10.435, 22.131], [0.63, 9.322, 21.844], [2.376, 5.185, 22.13], [7.626, 4.072, 21.841], [5.832, 7.94, 19.49], [4.081, 0.13, 17.985], [3.889, 2.914, 17.91], [3.911, 5.427, 18.072], [5.959, 2.58, 19.384], [9.376, 1.303, 23.603], [0.625, 6.596, 21.646], [5.552, 9.823, 15.857], [2.447, 2.63, 19.956], [4.166, 3.515, 15.144], [10.167, 5.555, 14.901], [9.854, 3.697, 16.053], [0.183, 1.324, 14.582], [0.526, 2.969, 18.329], [7.079, 3.038, 13.429], [9.975, 1.539, 16.579], [7.583, 6.693, 19.414], [3.757, 9.955, 15.009], [0.849, 8.171, 17.651], [7.349, 5.062, 17.886], [0.97, 6.164, 11.958], [1.544, 1.683, 12.378], [5.577, 6.904, 14.537], [2.36, 5.42, 20.073], [6.874, 9.82, 14.351], [10.221, 9.62, 14.031]]}, "structure_after_r2SCAN": {"cell_angstrom": [10.5, 10.5, 29.0], "elements": "O O O O Si O O Si O O O Si O O Si O O Si O O O O O O O O O O Si O Si O Si O O Si O Si O O O O Si O Si O O Si O O Si Si Si O O Si O O O O O Si Si O Si Si O Si Si Si O O O O O O O O O O Hf Hf Hf Hf Hf O Hf O O Hf Hf O O O O O O O O Hf O O O Hf Hf O Hf O O Hf Hf O Hf O O Hf O O O O O O Hf O O Hf Hf Hf O O Hf Hf Hf O Hf O O O O O O O O O O Hg Yb O O O Hg Yb Yb Hg O O O O O O Hg Yb", "tags": "010000101011000010001100101101100111011101101010101010001111111000110110212121212221211122121222221122121221111222212111122112112111222211111221111111111111111111", "positions_angstrom": [[1.927, 1.31, 7.734], [-0.107, 9.685, 11.933], [3.949, 4.829, 5.963], [0.362, 1.265, 5.613], [1.901, 1.433, 6.101], [4.692, 8.739, 5.479], [6.272, 6.713, 11.99], [2.369, 4.428, 6.093], [1.858, 9.989, 13.921], [0.579, 6.617, 7.537], [9.925, 7.451, 14.911], [5.012, 6.87, 12.989], [9.398, 4.539, 7.314], [5.057, 4.369, 8.164], [8.849, 8.543, 6.159], [2.846, 0.21, 5.587], [2.722, 1.875, 14.544], [0.757, 1.27, 8.85], [10.086, 7.746, 5.437], [2.122, 8.178, 5.958], [8.8, 1.547, 11.785], [8.781, 5.83, 11.578], [7.41, 8.107, 5.526], [7.438, 3.297, 8.539], [5.352, 2.56, 10.208], [5.612, 6.641, 6.772], [4.639, 8.395, 10.017], [3.999, 0.197, 11.28], [5.364, 5.053, 6.733], [10.359, 3.82, 11.832], [2.233, 5.234, 12.66], [6.166, 9.104, 7.597], [8.04, 3.655, 7.062], [2.404, 3.936, 11.649], [-0.004, 5.165, 9.621], [8.79, 8.363, 9.354], [9.86, 1.13, 8.046], [1.503, 1.126, 13.819], [1.673, 4.872, 14.118], [0.91, 2.514, 9.851], [2.357, 2.89, 5.539], [10.298, 8.065, 9.919], [7.319, 6.166, 10.909], [6.804, 4.389, 6.252], [1.163, 2.906, 11.393], [1.598, 4.3, 7.548], [8.318, 9.764, 10.103], [5.981, 8.136, 6.289], [8.131, 9.638, 12.928], [1.528, 5.65, 5.338], [5.289, 0.958, 10.549], [9.491, 1.085, 6.459], [6.064, 3.728, 9.308], [8.904, 10.156, 6.007], [3.611, 9.394, 7.785], [0.962, 7.053, 6.02], [3.705, 5.943, 12.677], [2.238, 8.654, 11.097], [7.672, 7.243, 9.76], [0.983, 10.402, 9.644], [6.592, 4.842, 10.354], [8.082, 0.088, 11.532], [3.787, 9.058, 11.281], [8.875, 8.168, 7.733], [4.966, 9.235, 8.676], [0.256, 5.11, 8.052], [4.45, 8.41, 12.649], [10.273, 5.339, 11.194], [3.306, 9.262, 6.185], [0.742, 9.193, 10.674], [5.379, 0.249, 9.127], [8.444, 2.309, 6.239], [2.188, 6.316, 23.605], [5.61, -0.115, 19.985], [2.184, 1.066, 23.608], [9.113, 7.537, 18.945], [5.686, 8.756, 23.664], [7.23, 10.13, 17.993], [3.933, 1.106, 21.654], [0.84, 0.195, 17.79], [9.186, 4.944, 22.134], [3.936, 2.359, 23.238], [0.437, 7.608, 23.235], [9.256, 4.107, 17.854], [7.435, 7.609, 23.235], [3.734, 7.888, 17.794], [0.365, 6.567, 19.393], [6.492, 0.535, 11.535], [7.435, 1.108, 21.653], [0.436, 2.358, 23.236], [4.0, 1.244, 19.478], [2.187, 8.756, 23.667], [7.028, 7.524, 16.865], [0.438, 3.83, 21.847], [0.432, 1.107, 21.652], [2.186, 3.507, 23.665], [9.185, 6.313, 23.606], [7.433, 6.358, 21.651], [8.944, 5.848, 16.573], [9.219, 7.962, 16.848], [5.684, 6.315, 23.605], [9.186, 3.504, 23.659], [9.091, 9.78, 15.95], [2.188, 10.194, 22.139], [7.416, 0.974, 19.402], [5.686, 1.066, 23.608], [5.686, 4.945, 22.134], [8.311, 2.228, 18.064], [9.259, 5.072, 19.86], [5.559, 9.065, 17.966], [0.609, 1.138, 19.592], [7.436, 9.081, 21.848], [5.686, 10.195, 22.138], [9.187, 8.753, 23.659], [5.687, 3.506, 23.662], [2.112, 3.848, 18.568], [3.934, 6.356, 21.648], [5.551, 4.208, 16.083], [9.259, 0.291, 19.999], [2.189, -0.162, 19.999], [5.527, 5.103, 19.952], [3.936, 3.829, 21.848], [3.936, 7.607, 23.236], [0.63, 5.193, 17.931], [8.033, 4.765, 14.296], [7.436, 2.359, 23.236], [2.166, 9.097, 18.303], [3.879, 6.604, 19.486], [3.936, 9.079, 21.849], [2.087, 7.684, 19.747], [5.37, 3.947, 18.25], [6.927, 5.72, 15.784], [9.188, 10.194, 22.136], [0.44, 9.081, 21.849], [2.186, 4.944, 22.135], [7.436, 3.831, 21.846], [5.658, 7.664, 19.414], [3.894, -0.125, 17.998], [3.722, 2.675, 17.895], [3.736, 5.171, 18.089], [5.786, 2.341, 19.367], [9.186, 1.062, 23.608], [0.435, 6.355, 21.651], [5.369, 9.646, 15.851], [2.278, 2.375, 19.928], [3.998, 3.324, 15.139], [10.165, 5.248, 14.917], [9.811, 3.412, 16.043], [0.05, 1.092, 14.525], [0.298, 2.735, 18.402], [8.327, 3.054, 13.084], [9.86, 1.268, 16.583], [7.388, 6.39, 19.462], [3.603, 9.795, 14.916], [0.642, 7.936, 17.598], [7.179, 4.816, 17.848], [0.998, 6.127, 11.93], [1.357, 1.598, 12.285], [5.637, 6.656, 14.456], [2.137, 5.167, 20.06], [6.744, 9.632, 14.388], [10.115, 9.346, 14.007]]}, "run_times": ["melt and quench of 2 cells with the learned potential PET-MAD, 64 runs (162 atoms): 2,066 to 5,110 s each on 4 vCPUs (AMD EPYC, Intel Xeon).", "r²SCAN relaxation in VASP, 114 runs (162 atoms): 1,235 to 19,064 s each on 16 vCPUs (AMD EPYC, Intel Xeon).", "HSE06 single point in VASP, 3 runs (162 atoms): 1,603 to 1,974 s each on 16 vCPUs (AMD EPYC)."]}